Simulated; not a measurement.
{"formula": "LiSr2(CN2)Br3", "space_group": "Fd-3m", "property": "point defect", "of": {"defect": "Br vacancy"}, "method": {"name": "r²SCAN supercell at one k-point, searched from several starting structures in PBEsol, corrected for its size, and set against HSE06's band edges", "program": "VASP 6.6.1, with our DFT code for the band edges and the permittivity, and pydefect 0.10.1 for the correction", "known_error": "Seven anion vacancies' levels were 0.6 eV from measured ones on average; formation energies were 0.5 eV off for Schottky and Frenkel pairs, nearly all in halides, and a like calculation of neutral oxygen vacancies was 0.8 eV off."}, "notes": ["Charges from +1 to −1 were calculated, in a supercell of 72 atoms whose images lie 10.3 Å apart. There, at one mean-value k-point, away from Γ, VASP relaxed seven defect structures with PBEsol, and then, with r²SCAN, the best at each charge that the defect held. A relaxation stops, often at its first step in the second functional, once it is predicted to gain under 4 meV more in the first or 8 meV in the second, and that gain is counted. One that runs out of steps may have up to 50 meV left. The size correction (after Kumagai and Oba) uses a static permittivity of 12.5.", "Aligned by the mean electrostatic potential, HSE06's valence-band top lies 0.56 eV below r²SCAN's, and its conduction-band bottom 0.04 eV below r²SCAN's, whose gap is 4.70 eV with the supercell's settings. Unless it is said below, a deep level stays put while those edges move, so its depth changes by that edge's shift.", "The remaining notes are on the crystal's structure and ground state.", "The gap in r²SCAN is typically 20 to 30% too narrow, by our tests."], "caution": "Some of these results are doubtful; see the notes after them.", "structure": {"origin_choice": 2, "cell": {"a": 14.632}, "sites": [["Li", "16c", 0, 0, 0], ["Sr", "32e", 0.2783, 0.2783, 0.2783], ["C", "16d", 0.5, 0.5, 0.5], ["N", "32e", 0.4517, 0.4517, 0.4517], ["Br", "48f", 0.3211, 0.125, 0.125]], "relaxed_in": "r²SCAN", "starting_structure": "a calculated one from the Materials Project"}, "values": {"host_band_gap_eV": 5.22, "stable_charges": [1, 0, -1], "transition_levels": [{"charges": "+1/0", "above_valence_band_eV": 4.01, "below_conduction_band_eV": 1.21}, {"charges": "0/-1", "above_valence_band_eV": 4.55, "below_conduction_band_eV": 0.67}], "formation_energy_with_fermi_level_at_valence_band_top_eV": {"+1": -3.21, "0": 0.81, "-1": 5.36}, "formation_energy_with_fermi_level_in_mid_gap_eV": -0.59, "growth_for_these_energies": {"favours_the_defect": "most", "chemical_potentials_from_elements_at_0_K_eV": {"Br": -3.51}, "in_equilibrium_with": ["solid Sr₂(CN₂)Br₂ from OQMD", "solid Li₄C₃ from OQMD", "solid Sr₂NBr from the Materials Project", "solid Li₂CN₂ from the Materials Project"]}, "opposite_growth": {"chemical_potentials_from_elements_at_0_K_eV": {"Br": -2.5}, "in_equilibrium_with": ["elemental C", "N₂ gas at 1000 K and 1 bar", "solid SrBr₂ from the Materials Project", "solid LiSrBr₃ from our own calculations"], "adds_to_formation_energy_eV": 1.01}, "unpaired_electrons": {"+1": 0, "0": 1, "-1": 0}, "capture_of_a_carrier": {"charge_before": 0, "captures": "hole", "zero_phonon_line_eV": 4.01, "relaxation_energy_eV": 0.97, "mean_phonon_energy_meV": 31, "huang_rhys_factor": 31.4, "classical_barrier_to_nonradiative_capture_eV": 2.38, "emission_peak_if_radiative_eV": 3.04, "emission_width_at_300_K_eV": 0.56}}, "ground_state": {"method": "r²SCAN", "program": "our DFT code", "energy_above_hull_meV_per_atom": 0, "magnetic_order": "none"}, "notes_on_the_results": {"notes": ["At a charge of +1, its 2 nearest Li (at first 2.79 Å away) move about 0.35 Å outwards, and its 2 nearest Sr (at first 3.23 Å away) move about 0.1 Å outwards. At a charge of 0, with one unpaired electron, its 2 nearest Li (at first 2.79 Å away) move about 0.05 Å outwards, and its 2 nearest Sr (at first 3.23 Å away) move about 0.05 Å inwards. At a charge of −1, its 2 nearest Li (at first 2.79 Å away) move about 0.8 Å inwards, and its 2 nearest Sr (at first 3.23 Å away) move about 0.05 Å inwards.", "At a charge of 0 the defect can capture a hole from the valence-band top, which frees 4.01 eV. The atoms then move, by 4.9 amu^½ Å in mass-weighted distance, and give 0.97 eV to phonons, so the emission peaks at 3.04 eV. Of that relaxation, 0.38 eV is the correction for the cell's size, mostly for the ions' polarisation beyond it. The motion and its forces are only those within the cell. By the forces that set off that motion, the phonons' mean energy is 31 meV, and so the Huang–Rhys factor is 31. That makes the band 0.41 eV wide at half its height in the cold, and 0.56 eV at 300 K. The two states' parabolas cross 2.4 eV up, which is the classical barrier to capture without light. Any error in HSE06's gap passes into these energies. Stiff modes rule the phonons' mean energy, so the Huang–Rhys factor is a lower bound. The hole is taken from its band's edge, though by this method it first traps itself in this crystal, by 0.70 eV, which would lower the zero-phonon line by as much. In our tests in GaN, this method's emission peaks were 0.15 to 0.9 eV too low.", "Br₂ and N₂ are taken as no richer than at 1000 K and 1 bar, and all else is at 0 K. With the Fermi level less than 3.21 eV above the valence-band top its energy is below zero, so it would form until it had pushed the Fermi level back.", "By this method, the last electron at a charge of −1 is bound hardly more deeply, if at all, than one that traps itself in the perfect crystal, which gains 0.58 eV with its self-interaction avoided. So it may belong or pass to the host, and that charge may not be stable. HSE06 often makes so wide a gap too narrow, by a few tenths of an eV or, in the widest, by over 2 eV, so levels may lie further from one edge or both than is given, and one just inside the true gap may be missed. The edges' error also passes into the formation energies of charged states, and of those with a shallow or localised carrier."]}, "run_times": {"this_property": ["Our DFT code, r²SCAN single point (36 atoms, 16 k-points): 15 s on 4 vCPUs (Intel Xeon).", "Our DFT code, HSE06 single point (36 atoms, 2×2×2 k-mesh): 86 s on 16 vCPUs (Intel Xeon).", "Our DFT code, r²SCAN single point with band energies (36 atoms, 3×3×3 k-mesh, bands at 4 k-points): 48 s on 4 vCPUs (Intel Xeon).", "Our DFT code, r²SCAN DFPT Γ-point phonons, permittivity and Born charges with their ground state (36 atoms, 16 k-points, further k-points of its own for the field's response): 2.1 min on 16 vCPUs (Intel Xeon).", "pydefect, finite-size charge corrections, 8 runs: 2 to 3 s each on 4 vCPUs (AMD EPYC), summing to 17 s.", "Its runs, timed or not, include those on the perfect crystal, and any on an element, but not those behind its hull of competing phases."]}}